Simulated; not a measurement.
{"material": "amorphous In₃₆Sn₃₄Si₃₀ oxide", "nominal_atomic_percent": {"In": 12.77, "O": 64.54, "Si": 10.64, "Sn": 12.06}, "how_its_cells_were_made": "The learned potential PET-MAD-S 1.6 cooled 6 melts of about 100 atoms (starting temperature 3700 to 4200 K) at 81 to 93 K/ps, with its pressure corrected to DFT's, to 45% of their starting temperature, and then to 300 K in a few ps. VASP, in r²SCAN+rVV10 without spin, then relaxed each glass's atoms and volume at 0 K. Springs kept the hot anions from pairing. So fast a quench leaves more disorder than a real glass has, and the composition may really crystallise or unmix.", "cell": "Number 2 of 6. One cell's values scatter about the glass's.", "atoms_in_the_cell": {"In": 14, "O": 65, "Si": 10, "Sn": 12}, "structure": {"method": "A learned potential's quench, last relaxed in r²SCAN+rVV10 by our DFT code.", "cubic_cell_side_angstrom": 10.939, "positions_angstrom": {"In": [[2.34, 1.42, 5.2], [4.87, 9.71, 4.86], [3.38, 9.26, 9.25], [5.5, 6.84, 10.33], [9.24, 3.44, 10.94], [0.09, 8.4, 8.94], [6.81, 9.69, 7.68], [7.47, 6.79, 5.02], [5.19, 1.45, 2.57], [8.12, 1.45, 5.55], [10.54, 8.08, 2.78], [2.66, 1.86, 8.63], [2.27, 1.46, 1.51], [6.05, 4.16, 7.65]], "O": [[1.2, 2.02, 6.92], [9.22, 7.37, 9.5], [7.65, 5.0, 6.21], [1.68, 7.97, 10.32], [5.77, 3.77, 3.66], [7.13, 7.49, 0.9], [1.58, 7.47, 2.03], [3.52, 3.48, 5.16], [1.78, 9.31, 8.01], [9.78, 9.84, 9.86], [2.47, 2.82, 10.53], [9.25, 9.43, 1.59], [2.77, 10.31, 5.3], [0.28, 9.3, 4.43], [6.85, 8.54, 9.41], [9.48, 3.97, 2.04], [7.15, 1.6, 3.04], [4.74, 9.28, 7.18], [6.29, 2.55, 6.26], [4.96, 9.43, 10.75], [5.24, 4.9, 0.14], [3.6, 2.84, 2.62], [0.84, 6.46, 4.35], [10.69, 8.34, 6.84], [3.65, 3.66, 7.94], [1.02, 3.22, 1.53], [3.77, 8.59, 3.39], [6.79, 6.02, 8.71], [4.65, 5.37, 6.49], [7.27, 3.29, 0.92], [4.58, 1.07, 4.56], [8.99, 7.82, 4.17], [3.85, 0.11, 1.79], [9.43, 0.17, 6.77], [3.93, 1.26, 6.94], [5.19, 2.08, 0.38], [6.69, 0.52, 8.63], [2.07, 5.44, 0.34], [2.84, 7.53, 5.73], [4.06, 7.22, 8.82], [9.4, 1.73, 9.73], [1.15, 1.33, 3.49], [3.73, 0.35, 9.56], [9.19, 2.88, 6.97], [6.1, 9.91, 2.92], [8.72, 10.75, 4.28], [5.6, 7.6, 5.19], [1.89, 5.09, 6.41], [8.97, 2.91, 4.3], [8.23, 5.42, 10.85], [10.22, 5.28, 6.07], [0.77, 3.82, 4.4], [0.1, 4.08, 10.14], [1.2, 10.77, 0.86], [0.81, 0.78, 9.19], [7.56, 5.68, 2.76], [9.72, 6.8, 1.43], [6.36, 0.07, 5.93], [3.72, 5.45, 3.39], [6.52, 3.22, 9.37], [3.85, 7.39, 0.83], [9.12, 4.96, 8.41], [7.9, 8.45, 6.49], [9.64, 1.28, 1.64], [7.26, 10.73, 0.49]], "Si": [[5.97, 3.5, 10.86], [8.22, 6.31, 1.39], [5.25, 1.32, 6.07], [4.16, 3.94, 3.66], [9.07, 4.5, 6.85], [8.32, 6.04, 9.3], [3.31, 4.36, 6.55], [1.42, 3.96, 0.1], [2.24, 7.02, 0.57], [0.68, 5.13, 5.28]], "Sn": [[1.51, 9.03, 6.05], [8.11, 10.89, 2.38], [10.69, 2.71, 3.07], [2.65, 7.01, 3.72], [4.52, 7.33, 6.88], [10.57, 0.45, 10.88], [10.42, 1.52, 7.91], [4.6, 9.2, 1.72], [5.63, 0.43, 10.23], [8.21, 8.95, 10.78], [9.43, 9.3, 5.52], [7.65, 3.63, 2.9]]}}, "density": {"method": "The volume that VASP's r²SCAN+rVV10 gave after the learned potential's quench.", "known_error": "It was 4% from the measured density (root mean square) in 45 oxide glasses and dense films.", "g_per_cm3": 5.52}, "thermal_conductivity": {"method": "Calculated by the harmonic theory of Allen and Feldman, in r²SCAN+rVV10 without spin, by our plane-wave PAW DFT code. That relaxed the cell's atoms again at its volume, to 0.003 eV/Å, and found its force constants by perturbation theory, at 500 eV and Γ. They were interpolated to 4×4×4 wavevectors, with the long-ranged forces of the Born charges. A mode's diffusivity sums its couplings to the others by the heat flux, and we gave that sum's delta function a Gaussian's standard deviation of 1.2 meV, which is four spacings of the lower half of the modes. The modes have Bose–Einstein statistics, and the structure is frozen at every temperature. Anharmonicity, the long free paths of sound waves, any electrons' heat and a film's interfaces are left out.", "known_error": "It usually reads low, and it failed its check on films. For about 55 bulk oxide glasses at room temperature, it gave a median 0.8 of the measured value, and 0.65 to 1.1 for eight in ten. About a quarter of those were measured as diffusivities, which we multiplied by our own heat capacities. For 19 oxide and nitride films the median was 0.8 too, but that range was 0.5 to 1.6, and it predicted the changes between one laboratory's films no better than assuming none. In–Zn and In–Ga–Zn oxides read 0.45 to 0.75, and no oxide of Hf or Zr could be checked. Other temperatures are nearly unchecked, and the cold values can be much lower still, as Si₃N₄'s was at 100 K.", "at_300_k_w_per_m_k": 0.668, "along_x_y_and_z_at_300_k_w_per_m_k": [0.638, 0.657, 0.709], "by_temperature_w_per_m_k": {"100 K": 0.383, "150 K": 0.499, "200 K": 0.576, "250 K": 0.63, "300 K": 0.668, "400 K": 0.716, "500 K": 0.744, "600 K": 0.761}}, "dielectric_response": {"method": "Perturbation theory in r²SCAN+rVV10 by our DFT code, on a shifted 2×2×2 mesh, with the ions' part from the harmonic modes at Γ. One soft mode can dominate that part in a cell.", "known_error": "These weren't themselves checked against measurements. In 356 oxide cells both constants were a median 2% above those of a method in VASP, whose static constant erred by about 25% against measured oxides. That one was 1.6 to 1.8 times too high for five of nine films with much La or Zr, and only 0.4 to 0.6 of the four highest measured constants, those of Nb₂O₅, SrTa₂O₆, LaLuO₃ and a bismuth borate.", "electronic_dielectric_constant": 3.67, "static_dielectric_constant": 12.3, "mean_born_charges_e": {"In": 3.33, "O": -1.95, "Si": 3.41, "Sn": 3.84}}, "run_times": ["r²SCAN+rVV10 relaxation, perturbation theory with a field and Allen–Feldman sums in our DFT code (101 atoms): 587 s on 16 vCPUs (AMD EPYC)."]}